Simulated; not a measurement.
{"formula": "FeGa2Se4", "space_group": "P-42m", "property": "orbital make-up of the electronic states", "method": {"name": "r²SCAN, with Löwdin's projections of the states", "program": "our DFT code", "known_error": "In our tests on 61 crystals, our DFT code and VASP agreed within 0.05 eV on a centre and 1 point on a share nine times in ten, but another choice of orbitals often changes a share by 10 to 60% of itself, and typically moves a centre by 0.1 eV, or by 0.3 for an early metal's d and 0.7 for a metal's p."}, "notes": ["Our DFT code projects the states on free atoms' orbitals, made orthogonal by Löwdin's method, and our own script averages over energy, so counts and shares are approximate.", "A shell's centre is the mean energy of the middle 80% of its filled states, over all its element's atoms, and its marks are the means around their 10% and 90% points. Its count includes its share of the bonds, so a formally empty shell has one too.", "Energies are from the valence-band top, and states are counted down to −12 eV, or −17 for Ga 4s, Ga 4p and Se 4p. A shell may have gaps between its marks, so its centre is a mean and needn't be a level. Weight in a distant band can pull a mark far out, and the centre too.", "The shares of the highest filled and the lowest empty state are means over any states that are degenerate with them. Those within 0.3 eV can differ, since a flatter band nearby can outweigh that state.", "The rest of the states lies in shells that aren't named, such as most elements' outer s, or in no orbital, as between the atoms. Most metals' empty p shells aren't projected on, so their neighbours' counts and shares take in part of that weight.", "These states are calculated without spin–orbit coupling, which would split Se 4p.", "The remaining notes are on the crystal's structure and ground state.", "r²SCAN can choose the wrong magnetic order, or give one to a crystal that really has none."], "caution": "The crystal's structure or ground state is in some doubt; see the notes after the results.", "structure": {"cell": {"a": 5.442, "c": 5.73}, "sites": [["Fe", "1a", 0, 0, 0], ["Ga", "2f", 0.5, 0, 0.5], ["Se", "4n", 0.2619, 0.2619, 0.2418]], "relaxed_in": "r²SCAN", "starting_structure": "a calculated one from the Materials Project"}, "values": {"filled_shells": {"Fe 3d": {"electrons_per_atom": 6.4, "centre_eV": -3.03, "lower_mark_eV": -4.6, "upper_mark_eV": -0.4}, "Ga 4s": {"electrons_per_atom": 1.1, "centre_eV": -7.72, "lower_mark_eV": -14.0, "upper_mark_eV": -4.7}, "Ga 4p": {"electrons_per_atom": 1.7, "centre_eV": null, "lower_mark_eV": null, "upper_mark_eV": -2.3}, "Se 4p": {"electrons_per_atom": 4.6, "centre_eV": -3.17, "lower_mark_eV": -6.0, "upper_mark_eV": -1.3}}, "shares_within_0.3_eV_of_the_valence_band_top_percent": {"Fe 3d": 86, "Se 4p": 5, "Ga 4p": 4, "Ga 4s": 3, "the rest": 2}, "shares_within_0.3_eV_of_the_conduction_band_bottom_percent": {"Fe 3d": 67, "Se 4p": 13, "Ga 4s": 10, "Ga 4p": 3, "the rest": 8}, "shares_of_the_highest_filled_state_percent": {"Fe 3d": 85, "Se 4p": 8, "Ga 4p": 6, "the rest": 2}, "shares_of_the_lowest_empty_state_percent": {"Fe 3d": 39, "Ga 4s": 25, "Se 4p": 19, "the rest": 16}}, "ground_state": {"method": "r²SCAN", "program": "our DFT code", "energy_above_hull_meV_per_atom": 3, "magnetic_order": "antiferromagnetic"}, "notes_on_the_results": {"notes": ["Part of Ga 4p lies far down, among the s bands, which pull its lower mark down to −13.5 eV, and can pull its centre too, which comes out at −6.20 eV, so neither is given as a value.", "The remaining notes are on the crystal's structure and ground state.", "Without a U, the gap in r²SCAN of a compound with moments on an open d shell can be several times too narrow."]}, "run_times": {"this_property": ["Our DFT code, r²SCAN single point with density of states (14 atoms, 96 k-points, 490-point k-mesh for the density of states, spin-polarised): 38 s on 16 vCPUs (AMD EPYC)."]}}